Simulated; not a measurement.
{"material": "amorphous Al₇₃Ti₂₇ oxide", "family": "amorphous high-κ oxides", "design": {"base": "Al", "second": "Ti", "second_percent": 27, "third": null, "third_percent": 0, "fourth": null, "fourth_percent": 0, "nitrogen": 0}, "nominal_atomic_percent": {"Al": 27.7, "O": 62.05, "Ti": 10.25}, "method": "The learned potential PET-MAD-S 1.6 cooled 6 melts of about 101 atoms (starting temperature 3100 to 3800 K) at 68 to 84 K/ps, with its pressure corrected to DFT's, to 45% of their starting temperature, and then to 300 K in a few ps. r²SCAN+rVV10 then relaxed each glass's atoms and volume at 0 K. Springs kept the hot anions from pairing. So fast a quench leaves more disorder than a real glass has, and the composition may really crystallise or unmix. VASP then calculated the cells in r²SCAN+rVV10 at one k-point, without spin. A cell counts as relaxed if no force is over 0.15 eV/Å. A learned potential proposes how the ions follow a strain or a field, and directions in which it slides are pinned. That can leave one cell's modulus a fifth too high. The moduli are Voigt's averages, an upper bound. Neighbours are counted within 1.32 times the cation's usual distance to its three nearest anions, and their means are over the cations. The mean bond length averages each kind of bond's median. The formation energy is from the elements' crystals and molecules, whose runs had their own cutoff and k-meshes, with no correction. The electrons' responses are plain r²SCAN's. The spectrum is of independent electrons on a finer mesh, with the empty bands raised by HSE06's shift. Tauc's line is fitted where α is 30,000 to 200,000 per cm, and no gap is given where it ends well below the cells' lowest transitions. The index is at 633 nm, from ε∞ in a finite field, with that spectrum's dispersion.", "check_against_measurements": {"summary": "Against measurements on dense films and bulk glasses of oxides and oxynitrides, this method's mean error, and its root-mean-square error in a change, were: density 1% low and 5% (45 cases); Young's modulus 18% low and 21% (29 cases); index 1% high and 3% (34 cases); dielectric constant κ 3% low and 37% (76 cases); Tauc gap 13% low and 23% (31 cases, and 1 with no value). Over amorphous materials of all sorts, they were 1% high and 2% for 50 bond lengths, and 1% high and 13% for 53 coordination numbers. No formation energy or thermal conductivity was compared.", "properties": {"density": {"bar": "met", "least_change_taken_as_resolved": "12%"}, "Young's modulus": {"bar": "missed, with an error in a change of 21% (23% among films), against a bar of 11% and 64% for predicting no change", "least_change_taken_as_resolved": "26%"}, "refractive index": {"bar": "missed, with an error in a change of 4.1% among films, against a bar of 3.5% and 19% for predicting no change", "least_change_taken_as_resolved": "7%"}, "dielectric constant κ": {"bar": "missed, with an error in a change of 37% (45% among films), against a bar of 15% and 90% for predicting no change", "least_change_taken_as_resolved": "57%"}, "Tauc gap": {"bar": "missed, with an error in a change of 23%, against a bar of 9% and 39% for predicting no change", "least_change_taken_as_resolved": "26%"}, "mean bond length": {"bar": "missed, with an error in a change of 2.7% among films, against a bar of 2% and 22% for predicting no change", "least_change_taken_as_resolved": "4%"}, "mean coordination number": {"bar": "missed, with an error in a change of 13% (15% among films), against a bar of 10% and 69% for predicting no change", "least_change_taken_as_resolved": "17%"}}}, "density_g_per_cm3": {"mean": 3.386, "standard_error": 0.03, "cells": 6}, "youngs_modulus_gpa": {"mean": 148.468, "standard_error": 3.356, "cells": 6}, "refractive_index": {"mean": 1.887, "standard_error": 0.015, "cells": 4}, "static_dielectric_constant": {"mean": 12.309, "standard_error": 0.769, "cells": 4}, "tauc_gap_ev": {"mean": 4.361, "standard_error": 0.145, "cells": 4}, "mean_coordination": {"mean": 4.878, "standard_error": 0.028, "cells": 6}, "mean_bond_length_angstrom": {"mean": 1.853, "standard_error": 0.002, "cells": 6}, "formation_energy_ev_per_atom": {"mean": -3.232, "standard_error": 0.005, "cells": 6}, "reuss_lower_bound_on_youngs_modulus_gpa": 137.417, "neighbours": {"Al": {"O": {"number": 4.679, "median_distance_angstrom": 1.815}}, "O": {"Al": {"number": 2.09, "median_distance_angstrom": 1.815}, "Ti": {"number": 0.894, "median_distance_angstrom": 1.941}}, "Ti": {"O": {"number": 5.419, "median_distance_angstrom": 1.941}}}, "spectrum": {"note": "Near and below the gap it includes the defect states that so fast a quench leaves.", "photon_energy_ev": [3.4, 3.9, 4.4, 4.9, 5.4, 5.9, 6.4, 6.9, 7.4], "epsilon_2": [0.001, 0.014, 0.054, 0.374, 1.27, 2.106, 2.515, 2.425, 2.452]}, "notes_on_the_results": {"remarks": ["HSE06's highest filled and lowest empty levels at Γ, which may be a defect's, lie 3.48, 3.87, 4.40, 4.60 eV apart in the cells. It puts the six levels on each side of the gap 1.29 eV further apart, on average, than r²SCAN does.", "Tauc's line is fitted to the cells' mean r²SCAN spectrum of independent electrons, raised by that much, where α is 30,000 to 200,000 cm⁻¹. α first reaches 10,000 cm⁻¹ at 4.55 eV and 100,000 cm⁻¹ at 5.20 eV.", "The cells' own indices are 1.902, 1.921, 1.871, 1.852, and those cells' mean density is 3.398 g/cm³."]}, "run_times": ["melt and quench on the learned potential PET-MAD-S 1.6 (with VASP's single points, to correct its pressure), 6 runs (100 to 103 atoms): 5,813 to 6,898 s each on 4 vCPUs (AMD EPYC).", "r²SCAN+rVV10 relaxation in VASP, 6 runs (100 to 103 atoms): 342 to 729 s each on 16 vCPUs (AMD EPYC, Intel Xeon).", "r²SCAN response to a field in VASP, 4 runs (100 to 103 atoms): 576 to 1,327 s each on 16 vCPUs (AMD EPYC, Intel Xeon).", "r²SCAN+rVV10 force constants in VASP, 4 runs (100 to 103 atoms): 437 to 618 s each on 16 vCPUs (AMD EPYC, Intel Xeon).", "r²SCAN+rVV10 elastic constants in VASP, 6 runs (100 to 103 atoms): 636 to 1,525 s each on 16 vCPUs (AMD EPYC, Intel Xeon).", "HSE06 levels in VASP, 4 runs (100 to 103 atoms): 108 to 189 s each on 16 vCPUs (AMD EPYC, Intel Xeon).", "r²SCAN optical spectrum in VASP, 4 runs (100 to 103 atoms): 337 to 804 s each on 16 vCPUs (AMD EPYC)."]}